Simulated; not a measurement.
{"formula": "YPt3P", "space_group": "I4mm", "property": "plasma frequency and Fermi velocity", "method": {"name": "r²SCAN", "program": "The DFT code and BoltzTraP2 26.3.1", "known_error": "In our tests on 28 metals, its plasma frequencies missed the measured ones by 13% in the median and were mostly too high, most of all in the magnets Fe and FeSn, at 1.7 and 2.6 times the measured."}, "notes": ["BoltzTraP2 interpolated the bands from 210 irreducible k-points. The sums over the Fermi surface are at 300 K, without spin–orbit coupling. The plasma frequency is Drude's, unscreened. All electrons are taken to have one mean free path λ, which isn't calculated. Correlations that make electrons heavier are left out."], "structure": {"cell": {"a": 3.981, "c": 10.926}, "sites": [["Y", "2a", 0, 0, 0], ["Pt", "2a", 0, 0, 0.418], ["Pt", "4b", 0, 0.5, 0.2374], ["P", "2a", 0, 0, 0.6216]], "relaxed_in": "r²SCAN", "starting_structure": "a calculated one from the Alexandria database"}, "values": {"plasma_frequency_eV": 3.97, "rms_fermi_velocity_1e5_m_per_s": 5.47, "resistivity_times_mean_free_path_1e-16_ohm_m2": 17.6, "lowest_plasma_frequency_eV": 3.96, "highest_plasma_frequency_eV": 3.97, "resistivity_times_mean_free_path_along_best_axis_1e-16_ohm_m2": 16.4, "resistivity_times_mean_free_path_along_worst_axis_1e-16_ohm_m2": 20.6}, "ground_state": {"method": "r²SCAN", "program": "dft", "energy_above_hull_meV_per_atom": 0, "magnetic_order": "none"}, "notes_on_the_results": {"notes": ["The plasma frequency is 3.97 eV in the ab plane and 3.96 along c, with a root mean square of 3.97. On their own k-mesh, these sums have 0.35 states per eV and atom at the Fermi level.", "The resistivity times λ is 16.4 × 10⁻¹⁶ Ω m² in the ab plane and 20.6 along c, with a harmonic mean of 17.6."]}, "run_times": {"this_property": ["r²SCAN single point with band energies, 3 runs (5 atoms, 512 k-points): from 12 s (bands at 89 k-points) to 27 s (bands at 320 k-points) on 4 vCPUs, summing to 58 s.", "BoltzTraP2, band interpolation and Boltzmann transport, 2 runs (5 atoms, 3 bands): 6 s (89 irreducible k-points) and 6 s (210 irreducible k-points) on 4 vCPUs (AMD EPYC).", "Together these used 4.7 vCPU-minutes."]}}